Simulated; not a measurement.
{"formula": "GeSeS", "space_group": "Pmm2", "property": "refractive index and optical absorption", "method": {"name": "r²SCAN+rVV10 by independent particles, moved to HSE06's gap, without excitons, local fields, phonons or spin–orbit coupling", "program": "dft", "known_error": "In our tests on 54 crystals with direct gaps over 1.2 eV, it missed the refractive index measured below the gap by 3% on average, while Abbe numbers were about a quarter too high, and absorption near the edge was often only half the measured."}, "notes": ["Coordinates of k are in the reciprocal axes of the conventional cell."], "caution": "Some of these results are doubtful; see the notes after them.", "structure": {"cell": {"a": 3.516, "b": 3.622, "c": 5.722}, "sites": [["Ge", "1a", 0, 0, 0], ["Se", "1b", 0, 0.5, 0.265], ["S", "1c", 0.5, 0, 0.7539]], "relaxed_in": "r²SCAN+rVV10", "starting_structure": "a calculated one from the Alexandria database"}, "values": {"refractive_index_at_long_wavelengths": 2.54, "electronic_permittivity": 6.44, "refractive_index_at_589_nm": 2.69, "refractive_index_at_589_nm_by_polarisation": {"along a": 2.45, "along b": 2.87, "along c": 2.73}, "birefringence_at_long_wavelengths": 0.134, "birefringence_at_589_nm": 0.418, "abbe_number": null, "onset_of_direct_absorption_at_1_per_μm_eV": 1.83, "onset_above_band_gap_eV": 0.92, "onset_of_direct_absorption_at_10_per_μm_eV": 3.35, "direct_absorption_at_589_nm_per_μm": 1.5, "efficiency_of_an_ideal_solar_cell_0.5_μm_thick_by_direct_absorption_percent": 12.3}, "ground_state": {"method": "r²SCAN+rVV10", "program": "dft", "energy_above_hull_meV_per_atom": 50, "magnetic_order": "none"}, "notes_on_the_results": {"notes": ["Every transition is moved up by 0.64 eV, which makes the least direct gap 0.90 eV, as in HSE06. That is also its band gap.", "The transition across r²SCAN+rVV10's least direct gap, at the zone-boundary point k = (0, 0.5, 0.5), is forbidden or nearly so: its Kane energy 2|p|²/m is under 0.01 eV. The first transition at that point whose mean Kane energy is 1 eV or more lies 1.85 eV higher.", "Direct absorption that is under 1 per μm, but can still matter in a thick piece, begins at the least direct gap of 0.90 eV.", "Some polarisation reaches 1 per μm at 1.48 eV, and at 2.37 eV all of them do, a spread of 0.90 eV. By axis, it is first reached at 1.48 eV along a, 2.19 eV along b and 2.37 eV along c.", "Up to 8 eV, the mean ε₂, smoothed, has a peak of 13 at 5.8 eV.", "Light of 589 nm lies above the direct gap, so the index there is the real part of a complex one, which we haven't tested and which can change fast with the wavelength. The mean index rises by 0.1101 from 656 to 486 nm, for an Abbe number of 15.3, which doesn't count, since the crystal absorbs at or near those wavelengths.", "Sunlight (AM1.5G) offers 52.1 mA/cm² above the band gap of 0.90 eV, of which a film 500 nm thick on a mirror, with no reflection at its front, absorbs 22.4. With only the radiative loss of a perfect absorber with that gap, a film's efficiency would be 12.3%. That is as uncertain as the absorption near the edge.", "The shift exceeds the gap that it corrects, so the strength of the absorption near the edge is uncertain. Local fields would lower the index and the absorption most for light polarised perpendicular to its layers. In our tests on four layered semiconductors, that index less the one within the layers was 0.2 to 0.6 too high, so a large birefringence may be half the real one, and a small one many times too small or of the wrong sign.", "The onsets share the error of HSE06's gap. In our tests on 27 semiconductors to which it gave under 1 eV, HSE06 missed the measured gap by 0.2 eV on average.", "The remaining notes are on the crystal's structure and ground state.", "The crystal's relaxation began in space group P1 with 3 atoms in the primitive cell, and ended within 0.03 Å of the higher symmetry of space group Pmm2.", "In r²SCAN+rVV10, a gap as narrow as this crystal's is often half the real one, or less."]}, "run_times": {"this_property": ["HSE06 single point with band energies, 2 runs (3 atoms, 216 k-points): 14 s (bands at 2 k-points) and 17 s (bands at 5 k-points) on 16 vCPUs (AMD EPYC).", "r²SCAN+rVV10 single point with independent-particle optics, 2 runs (3 atoms, 400 k-points): 14 s (1 k-point for the optics, 5 empty bands) and 8.2 min (15 empty bands) on 4 vCPUs (AMD EPYC).", "Together these used 42 vCPU-minutes."]}}